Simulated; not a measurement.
{"fragment": "NbF5", "formula": "NbF5", "covered_by": "Si*, 21 in the cell, or 13.7 a nm²", "face": "NbSi₂(10-12)", "about": "Part of a network of reactions for the thermal atomic layer deposition of NbSi2 on itself. The slab was cut from the crystal at rev-vdW-DF2's lattice (a = 4.810, c = 6.607 Å), and is 7.6 Å thick, with its lowest 52% of atoms held and Si outermost. In rev-vdW-DF2 it had the lowest surface energy, by only 1 to 3%, of 24 endings of 6 low-index faces that aren't polar, each in its smallest cell, at chemical potentials midway between those of the film's equilibria with its two neighbouring solids. In rev-vdW-DF2's tests of this slab with Cl, CO and an adatom, a finer k-mesh than the energies' moved an energy of adsorption by up to 0.006 eV (0.5%), a wider cell (where the site was the same) by 0.01 eV (1.0%), and more held layers by 0.03 eV (2.5%), where the percentages are of those energies' mean size.", "method": "Plane-wave PAW DFT in our DFT code. rev-vdW-DF2 made the structures and vibrations, from starts that learned potentials proposed, and r²SCAN+rVV10, optB88-vdW and RPBE are single points on those structures. optB88-vdW is close kin to rev-vdW-DF2, so their agreement shows little. RPBE has no dispersion, so it binds large fragments too weakly, to the slab and to each other. A star marks what is adsorbed. Energies are electronic, with no zero-point energy unless they say so. PET-MAD ran with D3 dispersion. The slab is Nb27Si60, with its lowest 45 atoms held, in a cell of 1.53 nm² by 27.5 Å, with a dipole correction. Its k-mesh is 2×2 shifted for structures and 3×3 shifted for energies, which are extrapolated from a Gaussian smearing of 0.2 eV. Each energy had a search for lower electronic states. rev-vdW-DF2's also tested for a magnet, and the other methods have spin only where it found one. In a bond or a structure the slab's atoms are marked (s) and the layer's (l), and z is from the slab's highest atom under the layer alone. Atoms count as bonded within 1.22 times the sum of their covalent radii plus 0.1 Å, and hollows of different stacking aren't told apart. Wavenumbers are with the slab held still, so by the reduced mass the stretch of a bond to one of its atoms is too low, by up to about half where that atom is much the lighter. The layer is held still too, so the stretch of a heavy atom's bond to one of its light atoms can be several times too low. The layer serves as the surface. Its atoms stay near their places in the lowest arrangement found in which all touch the slab, and none of the slab's moves by over about 1.8 Å. Each energy is taken against that layer alone. Whatever the equation names is added to the whole layer. Whether such a layer would form, or last at a process's temperature, isn't tested here.", "the_layer_alone_in_rev-vdW-DF2": {"copies_by_their_bonds": {"Si to 1 Nb and 1 Si": 9, "Si to 1 Si": 4, "Si to 2 Nb and 2 Si": 2, "Si to 1 Nb and 3 Si": 2, "Si to 1 Nb and 2 Si": 2, "Si to 2 Nb and 1 Si": 1, "Si to 2 Si": 1}, "contacts_of_bonding_length_between_copies": {"Si–Si": 29}}, "known_errors": ["Against 9 binding energies of H, O and small molecules on Ru, Rh and Ir, derived from measurements, the mean absolute error was 0.33 eV (29% of the mean size) in rev-vdW-DF2, 0.49 (43%) in r²SCAN+rVV10, 0.33 (29%) in optB88-vdW and 0.29 (25%) in RPBE. In rev-vdW-DF2, all of them were too strong. RPBE's error is mostly that of NH₃ and two alkanes, which it binds too weakly or not at all. In rev-vdW-DF2, 7 differences between them of over 0.2 eV (0.61 on average) were 25% off, and 100% had the right sign. So rev-vdW-DF2 missed our pass mark (0.2 eV and 25%, with differences under 50% off and 85% right in sign). Trends between faces are barely tested. No measured case had a halogen, a precursor or a large ligand, or was on Mo or a compound.", "In all 26 whole reactions that were checked against tabulated enthalpies (of metal halides, carbonyls and RuO₄), all four methods put the way from the gaseous precursor to the film too far uphill, by a mean 1.6 to 1.9 eV a molecule (47% to 57% of the mean size). Their spread doesn't show this error, and how it's shared among the steps is unknown.", "That check is of clean faces. Among spectators only two values were checked, water's binding among O on Ru and CO's barrier to burning among O on Rh (with 0.44 of a layer, against the measured 0.5), and the mean absolute error was 0.18 eV (20% of the mean size) in rev-vdW-DF2, 0.33 (37%) in r²SCAN+rVV10, 0.18 (21%) in optB88-vdW and 0.27 (30%) in RPBE. These are too few for a pass.", "A lower arrangement may exist. A fragment that is no step's reactant has seldom had such a start.", "Of 161 random states and tops on covered faces, a search twice as long from another seed found one lower by over 0.1 eV for 29 (18%), by 1.12 eV at most, and only a higher one for 25. It found one for 1 of the 2 that had none.", "In 14 random cases with no spin in the narrower cells, VASP's r²SCAN+rVV10 gave the saddles' heights over their two ends within 0.008 eV of this program's on average (1.0% of their mean size), and 0.04 eV at worst."], "search": "The learned potential PET-MAD relaxed 112 starts, and then 96 changes to the lowest. The starts brought the free molecule down onto the layer, and as that could bond its centre to the surface, 72 more were docked. Another learned potential relaxed the lowest again, with more starts. DFT relaxed 5 of the proposed structures.", "reaction": "NbF5(g) → NbF5*", "its_energy_eV": {"covered": {"rev-vdW-DF2": -0.82, "r²SCAN+rVV10": -1.1, "optB88-vdW": -0.96, "RPBE": -0.21, "range": "0.89 eV, 115% of their mean size (0.28 eV without RPBE)", "signs": "agree"}, "clean": {"rev-vdW-DF2": -0.71, "r²SCAN+rVV10": -1.01, "optB88-vdW": -0.78, "RPBE": 0.67}}, "rise_from_the_clean_face_eV": {"rev-vdW-DF2": -0.11, "r²SCAN+rVV10": -0.08, "optB88-vdW": -0.18, "RPBE": -0.88, "range": "0.80 eV, 256% of their mean size (0.10 eV without RPBE)", "signs": "agree"}, "in_rev-vdW-DF2": {"bonded": "Nb to 1 Si; F to 1 Si", "bonded_on_the_clean_face": "Nb to 2 Nb and 3 Si; F to 1 Si (×3); F to 1 Nb", "bonds_to_the_slab_Å": {"Nb1–Si(l)": [2.75], "F3–Si(l)": [1.74]}, "own_bonds_Å": {"Nb1–F2": 1.88, "Nb1–F3": 2.38, "Nb1–F4": 1.87, "Nb1–F5": 1.89, "Nb1–F6": 1.85}, "bader_charge_e": -0.66, "bader_charges_e": {"Nb1": 2.63, "F2": -0.63, "F3": -0.85, "F4": -0.59, "F5": -0.64, "F6": -0.6}, "work_function_eV": {"the_layer_alone": 4.68, "with_it": 4.95}, "structure_Å": "Nb1 0.00 0.00 5.03; F2 -0.54 1.80 4.91; F3 -2.20 -0.44 4.24; F4 -1.05 -0.44 6.51; F5 0.33 -1.78 4.50; F6 1.76 0.38 5.46; Si(l) -0.16 0.24 2.30; Si(l) -2.27 -0.78 2.54"}, "doubts": ["Some of these results are doubtful; see the notes after them."], "notes_on_the_results": {"doubts": ["In NbF5* one Nb–F bond is 2.38 Å, against another's 1.85, so that ligand has nearly left.", "In NbF5* on the clean face one Nb–F bond is 2.40 Å, against another's 1.89, so that ligand has nearly left."]}, "run_times": ["a search for a fragment's layers with the learned potential PET-MAD (120 atoms): 4,608 s on 16 vCPUs (AMD EPYC).", "anneals by molecular dynamics, and relaxations with a learned potential, and not DFT (108 atoms): 109 s on one shared H100.", "relaxations with a learned potential, and not DFT, 2 runs (108 to 114 atoms): 1 to 15 s each on one shared H100.", "rev-vdW-DF2 relaxation of a slab in our DFT code, 10 runs (108 to 114 atoms): 69 to 511 s each on 16 vCPUs (AMD EPYC, Intel Xeon).", "rev-vdW-DF2 single point on a slab in our DFT code, with a search for lower electronic states, 5 runs (108 to 114 atoms): 25 to 588 s each on 16 vCPUs (AMD EPYC, Intel Xeon).", "a search for a fragment's poses with the learned potential PET-MAD (114 atoms): 1,185 s on 16 vCPUs (AMD EPYC).", "r²SCAN+rVV10 single point on a slab in our DFT code, with a search for lower electronic states, 2 runs (108 to 114 atoms): 167 to 526 s each on 16 vCPUs (AMD EPYC, Intel Xeon).", "optB88-vdW single point on a slab in our DFT code, with a search for lower electronic states, 2 runs (108 to 114 atoms): 75 to 140 s each on 16 vCPUs (AMD EPYC, Intel Xeon).", "RPBE single point on a slab in our DFT code, with a search for lower electronic states, 2 runs (108 to 114 atoms): 41 to 109 s each on 16 vCPUs (AMD EPYC, Intel Xeon).", "rev-vdW-DF2 force constants of an adsorbate by finite differences in our DFT code (114 atoms): 1,378 s on 16 vCPUs (Intel Xeon)."]}